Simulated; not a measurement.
{"film": "amorphous In–Ga–Zn oxide (In:Ga:Zn = 1:3:2)", "defect": "one added H", "method": "Plane-wave PAW DFT in VASP 6.6.1, with the potentials In_d, Ga_d_GW, Zn, O and H, at 450 eV, in a periodic amorphous cell of about 72 metal atoms, made self-consistent at the one k-point (¼, ¼, ¼). Each run begins with a rough one in PBEsol, which in a charged cell gives a BRMIX warning, as it starts from neutral atoms. Every run is a single point at a structure that r²SCAN relaxed in our DFT code, in a cell that a learned potential had quenched. A defect's structure is a minimum from a search about one site. It needn't be the lowest there, nor its charge the stable one. The cell has one defect for about 100 O, and a uniform background cancels any charge. Its O are matched to the perfect film's by the least movement, which also names any vacant site, and a distance from the defect is from the nearest of that site and its H. r²SCAN and LAK are meta-GGAs, and HSE06 is a screened hybrid. A shift is a core electron's binding energy, as XPS sees it, less its element's mean in the perfect cell. An initial-state shift has no hole, and is that of the depth of r²SCAN's 1s level, for the metals too. A shift with the hole comes from the cost in total energy of taking an electron from one atom's O 1s, In 3d, Ga 2p or Zn 2p shell and out of the cell, while the valence electrons relax, without spin, and the atoms and the other core electrons are held. That cost less the 1s level's depth is set against its mean over eight O, or two atoms of that metal, drawn at random from the perfect cell, and the difference is added to the initial-state shift. A defect's cell is aligned with the perfect one on the levels of the half of the atoms that lie furthest from the defect. The atoms described are any hydroxyl's O, the nearest metal to any H on metal and, where electrons are trapped, the nearby metal or pair of metals whose spheres gain most s electrons in r²SCAN. Beside an H, those must also match the metals that hold the electrons in our DFT code. If that leaves no O or no metal, the most changed one is added, which is that within 4 Å whose 1s level the defect moves most, up or down. In, Ga and Zn count as bonded to O within 2.65, 2.35 and 2.5 Å, and to H within 2.45, 2.2 and 2.25, and H to O within 1.3.", "film's_making": "The film is modelled by 8 cubic, periodic and stoichiometric cells of 168 atoms, with no surface and no hydrogen of their own. A learned potential cooled each from a melt, at 10 K/ps from 1,900 to 700 K, at no pressure. r²SCAN relaxed the cells to zero pressure, though a cube keeps a shear stress of about 1 GPa, and aged them: it put a vacancy (neutral, and +2) or a proton at each O, or a hydride beside each metal atom, relaxed, undid that and relaxed again, and kept any form that was over 0.04 eV lower with no O–O or metal–metal bond. A wider search can still find lower ones. A sputtered or ALD film isn't made so, and its structure may differ.", "known_errors": "An initial-state shift can have the wrong sign beside a defect: in our first 450 or so defects, r²SCAN's hole added 0.4 to 1.0 eV at a hydroxyl, and took 0.3 to 1.0 eV from a metal with trapped electrons, 0.2 ± 0.1 from a hydride's metal and 0.1 ± 0.2 from an O beside a vacancy. Beside a charged defect that was alone, with no free carriers, the shifts would be roughly 0.2 eV higher for each positive charge and lower for each negative one, which can be 100% of them, and that isn't added. The few drawn atoms leave the zero of the shifts with a hole unsure by about 0.04 eV, or 8% of a shift of 0.5 eV. In five defects' cells, a cutoff of 600 eV or four k-points moved r²SCAN's shifts by at most 0.01 eV, or 2% of their mean size. Between gases, such shifts were within about 5% of those of PySCF with all electrons, though each metal had only two or three gases. No larger cell was tried, and no second code has repeated a film.", "lab_check": "Against hydroxyls' measured O 1s shifts in eight crystalline hydroxides and oxyhydroxides, r²SCAN's were 14% (0.16 eV) off on average, mostly too small, which passes our bar of 25%. LAK's and HSE06's were 12% off. In amorphous InGaZnO₄, ZnGa₂O₄ and ZnAl₂O₄, seven separations of O 1s from a metal's line, less the same in that metal's own oxide, were 92% (0.23 eV) off in r²SCAN, which misses that bar, though the sources themselves scatter by 0.1 to 0.3 eV. The shifts of metal–metal bonds in GaSe and InSe had the right sign and were 33% too small, but are too few for a test. No shift at a vacancy or a hydride was checked.", "series": "XPS shifts: added H atoms in amorphous In–Ga–Zn oxide (In:Ga:Zn = 1:3:2)", "cell": {"name": "cell 1, site 87", "atoms_with_no_defect": "In12 Ga36 Zn24 O96", "side_Å": 12.82, "film's_density_g/cm³": 5.48}, "charge": "−1", "hydrogen_is": "H on metal", "atoms_within_4_Å_of_the_defect_or_described_below,_by_their_numbers_in_this_cell,_xyz_in_Å": "H 168: 0.00 0.00 0.00; In 3: -1.16 1.17 0.72; Zn 60: -0.38 -1.73 0.89; O 154: 0.85 0.44 -2.31; O 87: 1.53 -2.01 -0.45; O 97: -2.04 -0.69 1.49; O 167: 1.10 -1.19 2.21; In 9: 2.42 -0.46 -1.43; Ga 22: 1.38 0.62 2.48; O 148: 2.24 1.60 1.10; O 76: -0.36 2.95 -0.07; O 92: -0.24 1.51 2.60; O 118: -1.00 -2.87 -0.64; Zn 69: 0.34 2.28 -2.19; O 143: -1.90 -0.66 -2.52; O 126: -3.00 1.16 -0.40; Ga 29: -0.22 -0.53 -3.37; Ga 44: 1.42 3.15 0.39; Ga 39: -2.67 0.97 -2.20; Ga 42: -2.30 -2.37 -1.82; O 99: 1.95 3.00 -1.38; O 111: -1.47 2.15 -2.86; Ga 16: 0.63 -3.60 -1.30", "about_this_form": ["This form came from a search for H on metal, which usually isn't the lowest at this charge: in r²SCAN a hydroxyl beside a metal–metal bond is often lower."], "atoms": [{"line": "O 1s of atom 97", "is": "the most changed O within 4 Å", "neighbours_(and_how_many_O_each_metal_has)": "Ga at 1.85 Å (4 O), Zn at 2.05 Å (5 O), In at 2.19 Å (4 O), In at 2.39 Å (6 O)", "from_the_defect_Å": 2.62, "in_the_perfect_film": "Ga at 1.87 Å (4 O), Zn at 2.00 Å (5 O), In at 2.12 Å (5 O)", "moved_from_there_Å": 0.36, "initial-state_shift_in_r²SCAN_eV": -0.29, "of_which_the_change_from_the_perfect_film_eV": -0.35, "shift_with_the_hole_eV": {"r²SCAN": -0.46, "LAK": -0.45, "HSE06": -0.46}}, {"line": "In 3d of atom 3", "is": "the nearest metal to an H on metal", "neighbours": "O at 2.11, 2.12, 2.15 and 2.19 Å; H at 1.80 Å; nearest metal Zn at 3.00 Å", "from_the_defect_Å": 1.8, "in_the_perfect_film": "O at 2.06, 2.10, 2.12, 2.16 and 2.32 Å; nearest metal Zn at 2.96 Å", "moved_from_there_Å": 0.62, "initial-state_shift_in_r²SCAN_eV": -0.1, "of_which_the_change_from_the_perfect_film_eV": -0.5, "shift_with_the_hole_eV": {"r²SCAN": -0.23, "LAK": -0.21, "HSE06": -0.25}}], "other_atoms_within_4_Å": {"columns": "the atom (and its neighbours), its distance from the defect in Å, its initial-state shift in r²SCAN, and the change in that from the perfect film, in eV", "rows": ["Zn 60 (5 O and 1 H, was 5 O) 1.98 -0.13 -0.07", "O 154 (InGaZn) 2.50 -0.45 -0.24", "O 87 (In2GaZn) 2.57 -0.22 -0.01", "O 167 (Ga2Zn) 2.74 -0.34 -0.02", "In 9 (4 O, was 5 O) 2.85 0.18 -0.07", "Ga 22 (4 O) 2.90 -0.10 -0.01", "O 148 (InGa2) 2.96 0.50 -0.11", "O 76 (InGaZn2) 2.97 -0.06 -0.32", "O 92 (InGaZn) 3.02 -0.32 -0.13", "O 118 (Ga2Zn) 3.11 -0.33 -0.05", "Zn 69 (5 O) 3.18 -0.51 0.13", "O 143 (Ga3) 3.22 0.43 0.08", "O 126 (In2Ga) 3.24 0.16 -0.04", "Ga 29 (4 O) 3.42 0.11 -0.07", "Ga 44 (4 O) 3.48 0.03 -0.10", "Ga 39 (4 O) 3.59 -0.16 0.04", "Ga 42 (4 O) 3.77 0.11 0.01", "O 99 (Ga2Zn) 3.84 -0.33 0.02", "O 111 (InGaZn) 3.87 -0.04 0.02", "Ga 16 (5 O, was 6 O) 3.88 -0.45 0.00"]}, "initial-state_shifts_in_r²SCAN_of_the_cell's_96_O": {"mean_change_from_the_perfect_film_of_the_12_within_4_Å_eV": -0.1, "greatest_eV": {"here": 0.8, "at_the_same_sites_in_the_perfect_film": 0.79}, "number_over_+0.8_eV": {"here": 1, "at_the_same_sites_in_the_perfect_film": 0}}, "rough_addition_to_the_shifts_beside_the_defect_if_it_were_alone,_with_no_background_or_free_carriers,_as_a_point_charge_in_the_film's_calculated_static_permittivity_eV": -0.23, "mean_seconds_for_one_hole_on_16_vCPUs,_with_the_last_two_starting_from_r²SCAN's_orbitals": {"the start in PBEsol": 267, "r²SCAN": 478, "LAK": 486, "HSE06": 2878}, "run_times": ["r²SCAN ground state, with core levels and field gradients, in VASP, 2 runs (168 to 169 atoms): 521 to 764 s each on 16 vCPUs (AMD EPYC, Intel Xeon).", "single points with a core hole in r²SCAN, then LAK, then HSE06, in VASP, 2 runs (169 atoms): 2,985 to 5,232 s each on 16 vCPUs (AMD EPYC).", "LAK ground state, with core levels and field gradients, in VASP (169 atoms): 1,049 s on 16 vCPUs (AMD EPYC).", "HSE06 ground state, with core levels and field gradients, in VASP (169 atoms): 4,694 s on 16 vCPUs (AMD EPYC)."]}